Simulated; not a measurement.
{"formula": "LiV3O8", "space_group": "P2_1/m", "property": "relaxed structure and ground state", "method": {"name": "vdW-DF2", "program": "VASP 6.6.1", "in_general": "The crystal is relaxed with density functional theory in VASP, a plane-wave PAW code, using vdW-DF2, a nonlocal van der Waals functional, with spin. DFT starts from a learned potential's guess (PET-MAD or PET-OMat) where that lies near the starting structure, and from the starting structure too where the guess goes far. A few collinear magnetic orders are tried wherever a moment survives, and the relaxation keeps the starting symmetry unless such an order lowers it. All this is at 0 K, for perfectly ordered crystals, without zero-point energy, spin–orbit coupling or a Hubbard U. VASP gives the energies, forces and stresses, and our own optimiser moves the atoms and the cell, with the stress corrected for the finite cutoff."}, "values": {"volume_Å3_per_atom": 11.95, "density_g_per_cm3": 3.33, "formation_energy_eV_per_atom": -2.614, "band_gap_eV": 1.45, "least_direct_gap_eV": 1.77, "magnetic_order": "none"}, "structure": {"cell": {"a": 6.801, "b": 3.607, "c": 12.072, "beta": 104.42}, "sites": [["Li", "2e", 0.182, 0.25, 0.179], ["V", "2e", 0.699, 0.25, 0.037], ["V", "2e", 0.7271, 0.25, 0.3078], ["V", "2e", 0.864, 0.25, 0.5814], ["O", "2e", 0.0558, 0.25, 0.4277], ["O", "2e", 0.1813, 0.25, 0.6765], ["O", "2e", 0.3925, 0.25, 0.9598], ["O", "2e", 0.4998, 0.25, 0.2229], ["O", "2e", 0.6668, 0.25, 0.4508], ["O", "2e", 0.7564, 0.25, 0.6879], ["O", "2e", 0.8252, 0.25, 0.9368], ["O", "2e", 0.8733, 0.25, 0.1712]], "relaxed_in": "vdW-DF2", "starting_structure": "a calculated one from the Materials Project", "before_relaxation": {"space_group": "P2_1/m", "cell": {"a": 6.658, "b": 3.557, "c": 11.718, "beta": 104.44}, "sites": [["Li", "2e", 0.1839, 0.25, 0.1822], ["V", "2e", 0.6966, 0.25, 0.0385], ["V", "2e", 0.7292, 0.25, 0.307], ["V", "2e", 0.8699, 0.25, 0.5809], ["O", "2e", 0.0508, 0.25, 0.4286], ["O", "2e", 0.1827, 0.25, 0.6751], ["O", "2e", 0.3929, 0.25, 0.9582], ["O", "2e", 0.5001, 0.25, 0.2186], ["O", "2e", 0.6666, 0.25, 0.4515], ["O", "2e", 0.764, 0.25, 0.691], ["O", "2e", 0.8253, 0.25, 0.9375], ["O", "2e", 0.8752, 0.25, 0.1745]]}}, "notes_on_the_results": {"notes": ["Relaxed LiV₃O₈: space group P2_1/m, 24 atoms in the primitive cell, 11.95 Å³ per atom, 3.33 g/cm³", "Neighbours: Li has 6 O at 2.08 to 2.38 Å [LiO₆ octahedron, uneven bonds, angles 78 to 105°]. V1 has 5 O at 1.65 to 2.06 Å [distorted VO₅ square pyramid]. V2 has 6 O (1 at 1.63 and 5 at 1.87 to 2.34 Å) [VO₆ octahedron, uneven bonds, angles 73 to 107°]. V3 has 6 O (4 at 1.63 to 1.90, 1 at 2.18 and 1 at 2.52 Å) [VO₆ octahedron, uneven bonds, angles 75 to 108°]. O1 has 4 V (2 at 1.90, 1 at 2.34 and 1 at 2.52 Å, the nearest two 144° apart). O2 has 3 V (2 at 1.90 and 1 at 2.18 Å, the nearest two 143° apart). O3 has 3 V (2 at 1.91 and 1 at 2.06 Å). O4 has 1 V at 1.63 Å and 1 Li at 2.09 Å. O5 has 2 V at 1.80 and 1.87 Å (121° apart). O6 and O7 have 1 V at 1.63 to 1.65 Å and 2 Li at 2.27 to 2.38 Å. O8 has 2 V at 1.75 and 2.13 Å and 1 Li at 2.08 Å. The shortest V–V distance is 3.19 Å, Li–V 3.30 Å and Li–Li 3.61 Å.", "Formation energy: −2.614 eV per atom, from bcc Li (space group Im-3m), bcc V (space group Im-3m) and O₂ molecules.", "Magnetism: no moments survive from a start with parallel spins.", "Band gap (vdW-DF2): 1.45 eV, indirect, from a point near k = (0.47, 0.44, −0.39) to the zone-boundary point k = (0.5, 0, 0). The least direct gap is 1.77 eV, at a point near k = (0.33, 0, −0.22). Here k is in the reciprocal axes of the conventional cell."]}, "run_times": {"this_calculation": ["The learned potential PET-OMat, first guess at the structure, which DFT may not use (24 atoms): 15 s on 4 vCPUs (AMD EPYC).", "VASP, vdW-DF2 single point, 2 runs (24 atoms): 1.8 min (18 k-points, spin-polarised, light settings) and 3.7 min (80 k-points) on 32 vCPUs (AMD EPYC).", "The learned potential PET-OMat, finite-difference Hessian to precondition DFT's relaxation (24 atoms): 15 s on 4 vCPUs (AMD EPYC).", "VASP, vdW-DF2 relaxation (24 atoms, 18 k-points, 7 steps): 8.0 min on 32 vCPUs (AMD EPYC).", "VASP, vdW-DF2 single point with band energies (24 atoms, 40 k-points, bands at 144 k-points): 14 min on 32 vCPUs (AMD EPYC).", "Together these used 15 vCPU-hours."]}}